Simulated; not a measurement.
{"formula": "ZnSe", "space_group": "P6_3mc", "property": "lattice thermal conductivity", "of": {"temperature_K": 600}, "method": {"name": "the phonons' Boltzmann equation with three-phonon, four-phonon and isotope scattering, and wave-like tunnelling between branches, on forces from r²SCAN", "program": "The DFT code, phono3py 4.13 and FourPhonon 1.3, with our own scripts for the force constants", "known_error": "In our tests near 300 K, some in PBEsol, crystals that were too anharmonic for this method or had imaginary modes came out at 0.3 to 4 times the measured value."}, "notes": ["An element's sites are numbered in the order in which the structure lists them.", "Wavevectors q are in the reciprocal axes of the conventional cell.", "The remaining notes are on the crystal's structure and ground state.", "A crystal with this formula and space group has been made, but this one began from another, predicted structure, and needn't have the same arrangement of atoms.", "The gap in r²SCAN is typically 20 to 30% too narrow, by our tests."], "caution": "Some of these results are doubtful; see the notes after them.", "structure": {"cell": {"a": 4.005, "c": 19.65}, "sites": [["Zn", "2a", 0, 0, 0], ["Zn", "2b", "1/3", "2/3", 0.1669], ["Zn", "2b", "1/3", "2/3", 0.8333], ["Se", "2a", 0, 0, 0.1251], ["Se", "2b", "1/3", "2/3", 0.2917], ["Se", "2b", "1/3", "2/3", 0.9581]], "relaxed_in": "r²SCAN", "starting_structure": "a calculated one from the Alexandria database"}, "values": {"conductivity_W_per_m_K": null}, "ground_state": {"method": "r²SCAN", "program": "dft", "energy_above_hull_meV_per_atom": 0, "magnetic_order": "none"}, "notes_on_the_results": {"notes": ["The conductivity isn't settled, since in displacements as large as thermal motion's at 600 K the cubic forces are 30.8% of the harmonic ones, and we trust force constants of the lattice at rest only up to 30%. Its phonons' widths are on average 2.7% of their frequencies. The fitted force constants give no imaginary phonon.", "The solution itself came to 6.47 W/(m K), as a mean over directions. That and the figures below may be far off, and count as no values. In our tests, crystals that were too anharmonic mostly came out at 0.4 to 0.9 times their measured conductivities, but CuI at 4 times. The force constants were fitted to the forces in 90 randomly displaced supercells, with Born charges found by perturbation theory with r²SCAN.", "By direction, the solution came to 6.73 W/(m K) in the plane of a and b, and 5.96 along c.", "The heat capacity is 1.80 MJ/(m³ K). In displacements as large as classical thermal motion's, the cubic forces are 31% of the harmonic ones. The strongest bonds set that figure, which says little of a loosely held atom. Over all the modes, most of which carry little heat, the phonons' widths are on average 2.7% of their frequencies, and would be 1.3% without four-phonon scattering. Four-phonon collisions make 27% of the scattering of those that carry the heat.", "Half of the heat is carried by phonons below 41 cm⁻¹, and nine tenths below 104, in a spectrum that reaches 248. Half is carried by free paths of over 53 nm, in modes that hold 1.0% of the heat capacity. Half is carried by phonons that are faster than 2.2 km/s, and half by those that live longer than 24 ps. These medians follow whichever modes still carry the heat, so more scattering can raise them.", "By frequency, in steps of 20 cm⁻¹ from zero, the shares of the heat are 11, 38, 17, 13, 9, 6 and 2%, with 4% above 140. By branch, counted from the lowest at each wavevector, the first 6 carry 16, 16, 13, 5, 12 and 2%, and the other 30 together 35%.", "These are the 8 modes with the largest shares of the heat on this mesh of 675 wavevectors, each with its number of equivalent wavevectors, its frequency, speed and lifetime, and their joint share: branch 3 at q = (1/15, 0, 0), ×6, 29 cm⁻¹, 4.4 km/s, 96 ps, 7.5%; branch 5 at q = (1/15, 0, 1/3), ×12, 37 cm⁻¹, 4.2 km/s, 57 ps, 7.0%; branch 2 at q = (1/15, 0, 1/3), ×12, 22 cm⁻¹, 2.6 km/s, 75 ps, 3.7%; branch 1 at q = (1/15, 0, 1/3), ×12, 19 cm⁻¹, 2.2 km/s, 110 ps, 3.5%; branch 5 at q = (0, 0, 1/3), ×2, 28 cm⁻¹, 4.8 km/s, 86 ps, 2.7%; branch 2 at q = (1/15, 0, 0), ×6, 15 cm⁻¹, 2.2 km/s, 140 ps, 2.7%; branch 1 at q = (1/15, 0, 0), ×6, 14 cm⁻¹, 2.2 km/s, 120 ps, 2.3%; branch 1 at q = (1/15, 1/15, 1/3), ×12, 28 cm⁻¹, 2.1 km/s, 68 ps, 1.7%. The modes nearest Γ also stand for the longer waves that the mesh misses, so their shares, and those of the lowest frequencies, depend on the mesh. The four-phonon rates are sampled at random, so the lifetime and share of a mode that is scattered mostly that way can be far off.", "It would be 43% higher without four-phonon scattering, 2% higher with one isotope of each element, and 2% lower by relaxation times, which treat every collision as resisting the flow. Tunnelling between modes gives 4% of it, or 0.28 W/(m K), which is left out of the shares of the heat above. Our own correction for the longest sound waves, which phono3py's mesh samples poorly, gives 13% of the conductivity. In grains of 100 nm, whose walls scatter every phonon, it is 3.78 W/(m K), or 58% as much. That includes 0.28 W/(m K) of tunnelling, which was calculated again with the walls' scattering added to the modes' widths. Of the heat in those grains, tunnelling aside, half is carried below 62 cm⁻¹ and nine tenths below 119, and the lowest three branches carry 31%. With tunnelling, the conductivity within such a grain is 4.05 W/(m K) along a, 4.05 along b and 3.25 along c. Tunnelling isn't calculated again for the mean values without four-phonon scattering and with one isotope of each element, but is held at 0.28 W/(m K).", "By the fitted force constants, the lowest optical mode at Γ is 33 cm⁻¹, moving the atoms mostly perpendicular to c, with 53% of its kinetic energy on Se (32% on Se2 and 18% on Se3) and 47% on Zn (30% on Zn3 and 14% on Zn1); and the lowest mode of the waves that double the cell, at A, is 18 cm⁻¹, moving the atoms mostly perpendicular to c, with 54% of its kinetic energy on Se (18% on Se2 and 18% on Se3) and 46% on Zn (15% on Zn3 and 15% on Zn1). Under 40 cm⁻¹ the fit can be off by tens of cm⁻¹, and can hide a weak instability. A mode can be low because its atoms are heavy, so these shares needn't show which atom is held most loosely.", "A separate calculation of its harmonic spectrum, by frozen waves, found no imaginary mode at its own wavevectors."]}, "run_times": {"this_property": ["Drawing of randomly displaced supercells: 1 s on 4 vCPUs (AMD EPYC).", "r²SCAN single point, 76 runs: from 9 s (48 atoms, 6 k-points) to 66 s (60 atoms, 24 k-points) on 16 vCPUs, summing to 23 min.", "r²SCAN single point, 18 runs: from 24 s (48 atoms, 4 k-points) to 39 s (36 atoms, 9 k-points) on 4 vCPUs (AMD EPYC), summing to 10 min.", "r²SCAN DFPT permittivity and Born charges with their ground state (12 atoms, 98 k-points, 200-point k-mesh for the density and further k-points of its own for the field's response): 50 s on 16 vCPUs (AMD EPYC).", "phono3py and FourPhonon, phonon Boltzmann transport with three-phonon scattering and randomly sampled four-phonon processes, after a fit of force constants to given forces (12 atoms, 675 three-phonon q-points): 2.8 min on 16 vCPUs (AMD EPYC).", "Together these used 7.9 vCPU-hours."]}}